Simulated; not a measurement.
{"formula": "BiSc(BO3)2", "space_group": "R-3", "property": "point defect", "of": {"defect": "Sn on Bi's site"}, "method": {"name": "HSE06 supercell at one k-point, with the atoms held where r²SCAN left them after a search in PBEsol, and corrected for its size", "program": "VASP 6.6.1, with our DFT code for the band gap and the permittivities, and pydefect 0.10.1 for the correction"}, "notes": ["Charges from +1 to −1 were calculated, in a supercell of 80 atoms whose images lie 9.9 Å apart. There, at one mean-value k-point, away from Γ, VASP relaxed nine defect structures with PBEsol, and then, with r²SCAN, the best at each charge that the defect held. A relaxation stops, often at its first step in the second functional, once it is predicted to gain under 4 meV more in the first or 8 meV in the second, and that gain is counted. One that runs out of steps may have up to 50 meV left. The size correction (after Kumagai and Oba) uses a static permittivity of 19 to 22 by axis.", "Only the nearest neighbours are listed, so longer bonds may be left out.", "In such a compound of Bi, HSE06's gap may be too wide as well as too narrow, and the levels' depths err with it.", "The remaining notes are on the crystal's structure and ground state.", "With spin–orbit coupling a gap in r²SCAN is usually too narrow, so it needn't be nearer the real one than the gap without."], "values": {"host_band_gap_eV": 5.13, "stable_charges": [1, -1], "transition_levels": [{"charges": "+1/-1", "above_valence_band_eV": 2.69, "below_conduction_band_eV": 2.44}]}, "structure": {"cell": {"a": 4.949, "c": 16.133}, "sites": [["Bi", "3a", 0, 0, 0], ["Sc", "3b", 0, 0, 0.5], ["B", "6c", 0, 0, 0.2438], ["O", "18f", 0.0341, 0.2937, 0.2448]], "relaxed_in": "r²SCAN", "starting_structure": "a calculated one, made by putting other elements into a structure from the Materials Project or the Crystallography Open Database and relaxing it with the learned potential PET-OMat"}, "ground_state": {"method": "r²SCAN", "program": "our DFT code", "energy_above_hull_meV_per_atom": 0, "magnetic_order": "none"}, "notes_on_the_results": {"notes": ["VASP then ran HSE06 on three of the defect's structures and on the perfect cell, with the atoms held. Those are the states that were stable in r²SCAN or might become so, and the hybrid hasn't tested any other charge. The valence-band top is the perfect cell's highest level, moved by r²SCAN's step from its k-point to the true top, and the gap of 5.1 eV is HSE06's by our DFT code. These values leave out spin–orbit coupling, which narrows the ground state's gap by 0.79 eV.", "As the Fermi level rises through the gap, the defect's charge goes from +1 to −1. (+1/−1) lies 2.69 eV above the valence-band top and 2.44 eV below the conduction-band bottom. It takes more than one electron at once (negative U), and there the charge 0 lies 0.41 eV higher.", "Counting from the valence-band top, the study from r²SCAN's energies, in the same gap, has (+1/−1) at 2.73 eV.", "At a charge of −1, it has 6 O at 2.48 Å, where Bi had 6 O at 2.40 Å. At a charge of +1, it has 6 O at 2.14 Å, where Bi had 6 O at 2.40 Å.", "The remaining notes are on the crystal's structure and ground state.", "Without spin–orbit coupling, a wide gap in r²SCAN of an oxide of Bi is typically within about 10% of the measured edge of absorption."], "on_the_method": {"known_error": "Twenty donors' levels were 0.13 eV from measured ones on average, but the eight deeper than 0.1 eV were 0.3 off and the worst 1.2."}}, "run_times": {"this_property": ["Our DFT code, r²SCAN single point (10 atoms, 98 k-points): 6 s on 4 vCPUs (AMD EPYC).", "Our DFT code, HSE06 single point with band energies (10 atoms, 4×4×4 k-mesh, bands at 2 k-points): 20 s on 16 vCPUs (AMD EPYC).", "Our DFT code, r²SCAN single point with band energies (10 atoms, 196 k-points, bands at 4 k-points): 7 s on 4 vCPUs (AMD EPYC).", "Our DFT code, r²SCAN DFPT Γ-point phonons, permittivity and Born charges with their ground state (10 atoms, 98 k-points, further k-points of its own for the field's response): 19 s on 16 vCPUs (AMD EPYC).", "pydefect, finite-size charge corrections, 10 runs: 2 to 3 s each on 4 vCPUs, summing to 23 s.", "Its runs, timed or not, include those on the perfect crystal, and the semilocal search for the defect's structures."]}}